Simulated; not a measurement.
{"series": "SiH2I2* → SiHI2* + H* on MnP-type RhSi(011)", "what_changes": "the layer that covers the face", "about": "These values are gathered from the members' own records, and the series may have further members that aren't given here. A pair of members is compared in the methods that have both. The methods disagree on it if two put it in opposite orders, each by more than any stated margin, and it's otherwise too close to tell if one is within that margin. Signs are counted likewise. A percentage is null where the mean size is within the margin. Agreement between methods doesn't show that they're right.", "quantities": [{"quantity": "the top above the free molecule, in eV", "methods_and_checks": ["Plane-wave PAW DFT. rev-vdW-DF2 made the structures and vibrations, from starts that learned potentials proposed, and r²SCAN+rVV10, optB88-vdW and RPBE are single points on those structures. optB88-vdW is close kin to rev-vdW-DF2, so their agreement shows little. RPBE has no dispersion, so it binds large fragments too weakly, to the slab and to each other. A star marks what is adsorbed. Energies are electronic, with no zero-point energy unless they say so. PET-MAD ran with D3 dispersion. A covered cell keeps its whole layer, and no barrier to getting through that is counted. Against 15 barriers of small molecules on Ru, Rh, Ir and NiAl, derived from measurements (three are those of functionals that match molecular beams, one of them RPBE), the mean absolute error was 0.41 eV (46% of the mean size) in rev-vdW-DF2, 0.50 (55%) in r²SCAN+rVV10, 0.35 (39%) in optB88-vdW and 0.16 (18%) in RPBE. On average rev-vdW-DF2 put the 7 from the gas 0.56 eV (77%) too low, the 5 splittings on the surface 0.29 eV (31%) too low and the 3 recombinations 0.28 eV (22%) too high. In rev-vdW-DF2, 29 differences between them of over 0.2 eV (0.87 on average) were 58% off, and 86% had the right sign. So rev-vdW-DF2 missed our pass mark (0.2 eV and 25%, with differences under 50% off and 85% right in sign). RPBE met it. Trends between faces are barely tested. No measured case had a halogen, a precursor or a large ligand, or was on Mo or a silicide. That check is of clean faces. Among spectators only two values were checked, water's binding among O on Ru and CO's barrier to burning among O on Rh (with 0.44 of a layer, against the measured 0.5), and the mean absolute error was 0.18 eV (20% of the mean size) in rev-vdW-DF2, 0.33 (37%) in r²SCAN+rVV10, 0.18 (21%) in optB88-vdW and 0.27 (30%) in RPBE. These are too few for a pass."], "members": [{"member": "none", "note": "The saddle's mode hardly changes the reacting Si–H distance, so it's mainly another motion, such as a turn, a slide or an approach to the slab.", "rev-vdW-DF2": -0.73, "r²SCAN+rVV10": -0.78, "optB88-vdW": -0.76, "RPBE": 0.23}, {"member": "PF3*, 7 in the cell, or 4.4 a nm²", "note": "Its own record lists doubts.", "rev-vdW-DF2": 0.49, "r²SCAN+rVV10": 0.2, "optB88-vdW": 0.37, "RPBE": 2.37}, {"member": "Cl*, 14 in the cell, or 8.8 a nm²", "note": "On the lowest proposed path DFT found no saddle, and its products relaxed straight back to the reactants. The path may rise further, so the barrier is a lower bound for it. Its own record lists doubts.", "rev-vdW-DF2": -0.21, "r²SCAN+rVV10": -0.18, "optB88-vdW": -0.02, "RPBE": 1.95}, {"member": "F*, 16 in the cell, or 10.1 a nm²", "note": "Its own record lists doubts. ", "r²SCAN+rVV10": 0.07, "optB88-vdW": -0.05, "RPBE": 1.76}, {"member": "Si*, 20 in the cell, or 12.6 a nm²", "note": "Its own record lists doubts.", "rev-vdW-DF2": -0.35, "r²SCAN+rVV10": -0.34, "optB88-vdW": -0.41, "RPBE": 0.77}]}]}